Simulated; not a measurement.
{"formula": "Mg3IrAg2", "space_group": "Cmmm", "property": "Mössbauer parameters", "of": {"nucleus": "193Ir"}, "method": {"name": "r²SCAN", "program": "dft", "known_error": "These runs use's own PAW data, which differ from the ground state's."}, "notes": ["Spin–orbit coupling is left out, which can move the gradients at and beside Ir. In our tests it moved some heavy elements' by next to nothing, and Bi's in Bi₂Se₃ by over half."], "structure": {"cell": {"a": 4.469, "b": 13.427, "c": 6.713}, "sites": [["Mg", "4k", 0, 0, 0.2356], ["Mg", "8n", 0, 0.3276, 0.2292], ["Ir", "4i", 0, 0.1634, 0], ["Ag", "2b", 0.5, 0, 0], ["Ag", "2c", 0.5, 0, 0.5], ["Ag", "4j", 0, 0.1638, 0.5]], "relaxed_in": "r²SCAN", "starting_structure": "a calculated one from the Alexandria database"}, "values": {"sites": {"Ir": {"isomer_shift_mm_per_s": -0.03, "quadrupole_splitting_mm_per_s": 0.71, "Vzz_1e21_V_per_m2": 4.59, "asymmetry": 0.2, "Vzz_axis": "along c"}}}, "ground_state": {"method": "r²SCAN", "program": "dft", "energy_above_hull_meV_per_atom": 14, "magnetic_order": "none"}, "notes_on_the_results": {"notes": ["The parameters are for atoms at rest. Velocities are for the γ ray of 73 keV. The splitting has the sign of eQVzz, for the ground level's tabulated quadrupole moment Q of +751 mb (Stone, IAEA, INDC(NDS)-0833, 2021).", "At Ir, a coarser mesh of k-points changes the quadrupole splitting by 0.08 mm/s.", "By Löwdin's projections in the DFT code, Ir's d orbitals hold 8.73 electrons, and dxy + dx²−y² − (dxz + dyz)/2 − dz² is −0.05, with z along the axis of Vzz. These counts move charge from anions to cations, so they compare only between sites with like neighbours, and to about 0.03 electron. A positive imbalance makes Vzz more positive, but uneven p orbitals, which aren't counted, often outweigh it.", "The isomer shift is against Ir metal, from the density at the nucleus by a straight line that is fitted to the measured shifts of 7 sites. So few sites make the known error itself unsure, and five of them are complex ions, which we calculated in salts of our own choice."]}, "run_times": {"this_property": ["r²SCAN single point with electric field gradients (12 atoms, 900 k-points): 3.4 min on 4 vCPUs (Intel Xeon).", "r²SCAN single point with electric field gradients on a coarser k-mesh as a check (12 atoms, 432 k-points): 32 s on 4 vCPUs (Intel Xeon).", "r²SCAN single point (12 atoms, 432 k-points): 37 s on 4 vCPUs (AMD EPYC).", "Together these used 18 vCPU-minutes."]}}